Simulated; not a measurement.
{"formula": "CaMnTeO6", "space_group": "P312", "property": "phonon spectrum", "method": {"name": "harmonic phonons by finite displacements in r²SCAN+U", "program": "The DFT code for the forces and phonopy 4.13 for the dynamical matrices, with our own scripts for the force constants, their interpolation and the sums", "known_error": "In our tests of r²SCAN on magnetic insulators, mostly with a U, the highest optical frequency at Γ, without any longitudinal shift, was typically 1% from the measured one and at worst 35% (17 crystals), and the entropy, which lacks the spins' part, up to 22% too low (4). Those tests had phonopy's usual interpolation, and not this one, which hasn't been tested against measurement. It's least sure for the softest sound waves, which it can make too stiff or too soft, and so for the displacements, above all in layers, chains or molecules."}, "notes": ["The force constants are from frozen waves at 9 distinct wavevectors, on a superlattice that is at least 14 Å across.", "In its magnetic state the force constants repeat in a cell 2 times the primitive one, in which modes are counted.", "The LO–TO splitting is from Born charges and ε∞ found by perturbation theory with PBEsol+U, on the crystal as relaxed in PBEsol+U, with a U of 3.9 eV on Mn, so the longitudinal modes and the highest frequency are less sure than the rest.", "The modes are counted in a larger cell than the crystal's primitive one, and each wave holds several of the crystal's own. So Γ, the zone's boundary and a wave that doubles the cell are here the larger cell's, and no frequency counts as the crystal's value at one of those.", "The sums over the modes are given whether or not the crystal survives to each temperature, and leave out anharmonicity, thermal expansion and the spins' part.", "An instability between the calculated wavevectors could be missed, as could a weak one to a uniform strain.", "The Debye temperature is that of a Debye spectrum with the same mean frequency, and can lie far from the usual one, which rests on the sound waves.", "Wavevectors q are in the reciprocal axes of the conventional cell.", "The values leave out spin–orbit coupling.", "The remaining notes are on the crystal's structure and ground state.", "In our tests on oxides, the gap in r²SCAN with a U missed measured ones by 0.5 eV on average, and was about as often too wide as too narrow.", "r²SCAN+U can choose the wrong magnetic order, or give one to a crystal that really has none."], "values": {"has_imaginary_modes": false, "highest_frequency_cm-1": 725, "dispersion_in_the_larger_cell_cm-1": {"(ζ, 0, 0)": {"ζ = 0": [0, 0, 0, 81, 100, 153, 179, 182, 190, 193, 201, 206, 210, 235, 245, 248, 251, 252, 291, 299, 306, 310, 325, 334, 349, 357, 395, 395, 398, 402, 486, 504, 517, 519, 524, 525, 571, 572, 573, 582, 598, 620, 630, 632, 640, 645, 648, 658, 692, 697, 701, 701, 708, 721], "ζ = 1/4*": [53, 77, 97, 124, 138, 153, 158, 165, 183, 189, 195, 201, 205, 223, 239, 251, 255, 265, 282, 292, 293, 326, 326, 333, 354, 355, 381, 387, 397, 402, 492, 502, 518, 522, 525, 526, 560, 561, 584, 588, 609, 620, 625, 635, 641, 644, 653, 660, 692, 696, 702, 702, 709, 725], "ζ = 1/2": [81, 85, 100, 121, 134, 153, 168, 179, 180, 182, 200, 209, 224, 235, 244, 252, 255, 262, 291, 298, 306, 309, 310, 314, 322, 325, 391, 394, 397, 402, 498, 504, 519, 524, 527, 528, 551, 572, 573, 588, 619, 620, 625, 630, 646, 648, 650, 656, 692, 695, 701, 704, 708, 720]}, "(ζ, ζ, 0)": {"ζ = 0": [0, 0, 0, 81, 100, 153, 179, 182, 190, 193, 201, 206, 210, 235, 245, 248, 251, 252, 291, 299, 306, 310, 325, 334, 349, 357, 395, 395, 398, 402, 486, 504, 517, 519, 524, 525, 571, 572, 573, 582, 598, 620, 630, 632, 640, 645, 648, 658, 692, 697, 701, 701, 708, 721], "ζ = 1/3*": [92, 102, 113, 126, 131, 148, 153, 167, 173, 182, 196, 213, 227, 232, 234, 241, 249, 254, 297, 298, 304, 308, 323, 340, 341, 356, 370, 387, 387, 404, 497, 498, 516, 521, 521, 534, 539, 563, 580, 606, 613, 616, 620, 634, 635, 640, 652, 673, 691, 704, 704, 707, 710, 712], "ζ = 1/2": [75, 75, 85, 114, 121, 134, 168, 174, 174, 180, 209, 209, 224, 227, 228, 255, 262, 280, 292, 298, 309, 314, 322, 334, 344, 344, 390, 394, 396, 396, 494, 494, 498, 520, 520, 527, 529, 551, 584, 589, 603, 603, 619, 625, 630, 650, 657, 693, 693, 695, 704, 704, 720, 721]}, "(0, 0, ζ)": {"ζ = 0": [0, 0, 0, 81, 100, 153, 179, 182, 193, 193, 200, 201, 235, 237, 245, 248, 248, 252, 291, 306, 310, 325, 331, 334, 334, 349, 395, 395, 398, 402, 486, 486, 504, 519, 524, 524, 525, 572, 573, 577, 598, 598, 620, 630, 632, 645, 648, 692, 697, 697, 701, 701, 708, 716], "ζ = 1/4*": [50, 51, 79, 91, 105, 139, 175, 184, 186, 187, 199, 205, 228, 237, 238, 251, 252, 259, 294, 308, 310, 318, 323, 336, 343, 345, 392, 394, 398, 399, 483, 499, 500, 518, 524, 527, 528, 558, 580, 584, 594, 605, 621, 631, 633, 644, 650, 695, 695, 697, 701, 703, 713, 722], "ζ = 1/2": [75, 75, 85, 114, 121, 134, 168, 174, 174, 180, 209, 209, 224, 227, 228, 255, 262, 280, 292, 298, 309, 314, 322, 334, 344, 344, 390, 394, 396, 396, 494, 494, 498, 520, 520, 527, 529, 551, 584, 589, 603, 603, 619, 625, 630, 650, 657, 693, 693, 695, 704, 704, 720, 721]}}, "density_of_states": {"bin_width_cm-1": 40, "percent_of_modes": [0, 2, 6, 4, 8, 7, 7, 7, 7, 7, 1, 0, 6, 8, 5, 9, 6, 11, 1]}, "mean_frequency_cm-1": 407, "mean_frequency_by_element_cm-1": {"Ca": 201, "Mn": 353, "Te": 253, "O": 476}, "debye_temperature_of_the_mean_frequency_K": 781, "widest_gap_cm-1": 76, "branch_groups": [{"branches": 30, "range_cm-1": [0, 404], "kinetic_energy_percent": {"O": 48, "Ca": 20, "Te": 17, "Mn": 15}}, {"branches": 24, "range_cm-1": [480, 725], "kinetic_energy_percent": {"O": 90}}], "zero_point_energy_meV_per_atom": 75.7, "vibrational_free_energy_meV_per_atom": {"50 K": 76, "100 K": 75, "200 K": 68, "298 K": 54, "600 K": -21, "1000 K": -176}, "vibrational_entropy_J_per_K_mol_atoms": {"50 K": 0.8, "100 K": 3.4, "200 K": 10.1, "298 K": 16.3, "600 K": 30.8, "1000 K": 42.8}, "isochoric_heat_capacity_J_per_K_mol_atoms": {"50 K": 1.9, "100 K": 6.2, "200 K": 13.4, "298 K": 17.8, "600 K": 22.7, "1000 K": 24.1}, "isochoric_specific_heat_at_298_K_J_per_g_K": 0.504, "mean_on_site_force_constant_N_per_m": {"Ca": 106, "Mn": 499, "Te": 744, "O": 246}, "rms_displacement_along_one_axis_at_298_K_Å": {"Ca": 0.082, "Mn": 0.063, "Te": 0.06, "O": 0.08}, "rms_displacement_along_one_axis_at_0_K_Å": {"Ca": 0.048, "Mn": 0.035, "Te": 0.029, "O": 0.054}, "rms_displacement_by_axis_at_298_K_Å": {"Ca": {"c": 0.074, "perpendicular to c": 0.086}, "Mn": {"c": 0.073, "perpendicular to c": 0.057}, "Te": {"c": 0.069, "perpendicular to c": 0.055}, "O": {"c": 0.085, "perpendicular to c": 0.078}}}, "structure": {"cell": {"a": 5.051, "c": 5.057}, "sites": [["Ca", "1a", 0, 0, 0], ["Mn", "1d", "1/3", "2/3", 0.5], ["Te", "1f", "2/3", "1/3", 0.5], ["O", "6l", 0.0031, 0.3732, 0.7099]], "relaxed_in": "r²SCAN+U (U = 1.7 eV on Mn)", "starting_structure": "a calculated one, made by putting other elements into a structure from the Materials Project or the Crystallography Open Database and relaxing it with the learned potential PET-OMat"}, "ground_state": {"method": "r²SCAN+U", "program": "dft", "energy_above_hull_meV_per_atom": 0, "magnetic_order": "antiferromagnetic"}, "notes_on_the_results": {"notes": ["For the interpolation, each force constant, apart from the dipoles' part, which is summed by Ewald's method, is shared among its pair's periodic images, with weights that fall as the seventh power of their distance, and the shares are then adjusted to meet Born and Huang's conditions of rotational invariance and zero stress. That leaves the modes at the superlattice's own wavevectors as they were calculated.", "At Γ the optical modes are at 81, 100, 153, 179, 182, 190, 193 (×2), 201, 210, 235, 245, 248, 248, 252, 291, 299, 306, 310, 325, 334, 334, 349, 395, 395, 398, 402, 486, 486, 504, 519, 524, 524, 525, 571, 572, 573, 598, 598, 620, 630, 632, 640, 645, 648, 692, 697 (×2), 701, 701 and 708 cm⁻¹. That is without the field of a longitudinal wave, with which the highest is 721 cm⁻¹.", "On the zone's boundary, where a wave doubles the cell, the lowest mode at each point is 75 cm⁻¹ at q = (0, 0, 1/2), 76 cm⁻¹ at q = (1/4, 0, 1/4), 81 cm⁻¹ at q = (1/2, 0, 0), 90 cm⁻¹ at q = (1/4, 1/4, 1/4) and 107 cm⁻¹ at q = (1/2, −1/4, 1/4). The softest has 47% of its kinetic energy on Te, 33% on O and 20% on Mn, and moves the atoms mostly perpendicular to c.", "The forces are those of its calculated antiferromagnetic order at 0 K.", "The dispersion's lines are in the reciprocal axes of the conventional cell, and run from Γ up to the wave that doubles the cell in which modes are counted, so each point also has the modes that are folded onto it. A point with * is interpolated, which is least sure for the lowest branches, and can make a real mode imaginary, or an imaginary one real. At ζ = 0 the longitudinal modes have their shift for that direction. The moments make some equivalent directions unlike. Each line is only one of those, and its indices don't say which."]}, "run_times": {"this_property": ["r²SCAN+U single point, 355 runs (spin-polarised): from 27 s (36 atoms, 4×4×4 k-mesh) to 5.5 min (72 atoms, 32 k-points) on 16 vCPUs, summing to 11 h.", "PBEsol+U single point, 2 runs (36 atoms, spin-polarised): 20 s (30 k-points) and 34 s (96 k-points) on 16 vCPUs (AMD EPYC).", "PBEsol+U relaxation (36 atoms, 30 k-points, spin-polarised, 6 steps): 31 s on 16 vCPUs (AMD EPYC).", "PBEsol+U single point with band energies, 2 runs (36 atoms, 96 k-points, spin-polarised): 1.7 min (bands at 56 k-points) and 2.4 min (bands at 42 k-points) on 16 vCPUs (AMD EPYC).", "PBEsol+U DFPT permittivity and Born charges with their ground state (36 atoms, 36 k-points, 4×4×4 k-mesh for the field's response in a reduced basis, spin-polarised): 8.8 min on 16 vCPUs (AMD EPYC).", "phonopy, phonon spectrum and thermal properties from given force constants (18 atoms): 15 s on 4 vCPUs (Intel Xeon).", "phonopy, phonon spectrum and thermal properties from given force constants (18 atoms): 38 s on 1 vCPU (Intel Xeon).", "phonopy, phonon density of states from given force constants (18 atoms): 12 s on 1 vCPU (Intel Xeon).", "phonopy, phonon dispersion from given force constants (18 atoms): 1 s on 1 vCPU (Intel Xeon).", "Together these used 176 vCPU-hours."]}}